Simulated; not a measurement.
{"material": "P6₃/mcm Ta₅N₆(0001) on I4/mmm MoSi₂(110)", "family": "joints between two conductors", "design": {"substrate": "MoSi2", "film": "Ta5N6", "fit": 1}, "method": "One abrupt interface between two stoichiometric slabs in vacuum, at 0 K, with the film strained to the substrate. Indices are on the axes of each space group's standard setting. Each crystal was relaxed beforehand in r²SCAN+rVV10 in VASP. The learned potential PET-MAD ranked its faces and endings, and with D3 chose the arrangement, and but for magnetic metals and some other magnets set the film's thinning and inner displacements and each slab's far face, which DFT holds as they are. r²SCAN+rVV10 in our DFT code (PAW, 480 eV, dipole correction) relaxed up to 6 Å on each side of the interface, and the same atoms of each slab alone, for up to three pairs of endings. The values are those of the pair with the highest work of separation less the cost of its two cuts, which is the potential's less what the bare slabs gain in DFT.", "check_against_measurements": {"summary": "The works were compared with published values for 30 pairs. The 6 pairs of solid elements, whose values rest on estimated surface energies, were 0.27 J/m² off (root mean square), but the 24 of a metal on a carbide, nitride or boride, mostly measured as liquid drops and then raised by 28% (the median by which the solid metals' calculated surface energies exceed their liquids' measured surface tensions), were 1.3 J/m² too high on average, and their differences hardly beat predicting none (1.15 against 1.26 J/m²). The work functions of 41 faces, nearly all of elements, were 0.31 eV off, and 0.11 eV too low on average. Works between other compounds, and the distance, are unchecked. About a fifth of the library was added after this comparison: most of its magnets, ordered alloys and semimetals, every crystal of over 24 atoms, and those with Pr, Nd or a noble gas.", "properties": {"work of separation": {"bar": "missed, with an error in a change of 1.18 J/m², against a bar of 0.45 and 1.44 for predicting no change", "least_change_taken_as_resolved": "1.45 J/m²"}, "contact potential": {"bar": "missed, with an error in a change of 0.41 eV, against a bar of 0.30 and 0.82 for predicting no change", "least_change_taken_as_resolved": "0.45 eV"}}}, "warnings": ["Nothing tests how far the two crystals would react in time, or whether this interface could be grown. Other faces, endings or oxygen contents can give very different values."], "substrate": {"formula": "MoSi2", "space_group": "I4/mmm", "lattice_lengths_A": [3.198, 3.198, 7.817], "face": "(110)", "cells_in_the_ending": 1, "outer_planes_before_relaxing": "MoSi₂, MoSi₂ at 2.3 Å", "on_the_relaxed_bare_face": "each element's outermost atom lies at a depth of 0.0 Å for Si and 0.1 Å for Mo", "bare_work_function_eV": 4.17}, "film": {"formula": "Ta5N6", "space_group": "P6_3/mcm", "lattice_lengths_A": [5.175, 5.175, 10.404], "face": "(0001)", "cells_in_the_ending": 1, "outer_planes_before_relaxing": "Ta, N₃ at 1.3 Å, Ta₃ at 2.6 Å (the cut goes through a plane of Ta₂, and leaves it partly filled, with Ta)", "on_the_relaxed_bare_face": "each element's outermost atom lies at a depth of 0.0 Å for Ta and 0.9 Å for N", "note": "The lattice lengths are the unstrained crystal's, and the bare levels the strained film's.", "bare_work_function_eV": 3.97}, "fit": "3 cells of Ta₅N₆(0001) on 4 of MoSi₂(110), with [01-10] along [1-11], in 70.7 Å² and 171 atoms; the film is strained by +0.9% and +0.7% in the plane and −0.6% along its normal", "values": {"work_of_separation_J_per_m2": 2.63, "shortest_distance_across_A": 2.59, "contact_potential_eV": -0.21}, "standard_errors": {}, "definitions": {"work_of_separation_J_per_m2": "The energy to part the interface into two relaxed slabs, with the film still strained.", "shortest_distance_across_A": "The shortest distance between an atom of the substrate and one of the film.", "contact_potential_eV": "The film's work function less the substrate's, on the bare faces that join."}, "search": ["the learned potential PET-MAD, with D3's dispersion, relaxed 32 placings, and has a work of separation of 2.84 J/m² for this one", "MoSi₂ ends, before relaxing and in one cell of its face, in MoSi₂, MoSi₂ at 2.3 Å", "Ta₅N₆ ends, before relaxing and in one cell of its face, in Ta, N₃ at 1.3 Å, Ta₃ at 2.6 Å (the cut goes through a plane of Ta₂, and leaves it partly filled, with Ta)"], "other_endings": [], "bonding": "shortest distance across 2.59 Å (Ta–Si, the film's atom first); contacts within 1.17 times their covalent radii and 0.7 Å of both atoms' shortest: Ta–Si 8.5 per nm² at 2.59–3.24 Å, Ta–Mo 4.2 per nm² at 2.66–3.21 Å", "structure": {"cell_A": [[9.031, 0.0, 0.0], [-4.502, 7.829, 0.0], [0.0, 0.0, 43.2]], "symbols": "Mo Si Si Mo Si Si Mo Si Si Mo Si Si Mo Si Si Mo Si Si Mo Si Si Mo Si Si Mo Si Si Mo Si Si Mo Si Si Mo Si Si Mo Si Si Mo Si Si Mo Si Si Mo Si Si Mo Si Si Mo Si Si Mo Si Si Mo Si Si Mo Si Si Mo Si Si Mo Si Si Mo Si Si Ta N N N Ta Ta Ta N N N Ta Ta N N N Ta Ta Ta N N N Ta Ta N N N Ta Ta Ta N N N Ta Ta N N N Ta Ta Ta N N N Ta Ta N N N Ta Ta Ta N N N Ta Ta N N N Ta Ta Ta N N N Ta Ta N N N Ta Ta Ta N N N Ta Ta N N N Ta Ta Ta N N N Ta Ta N N N Ta Ta Ta N N N Ta", "substrate_atoms": 72, "positions_from_the_learned_potential_A": [[1.14, 1.96, 7.44], [-1.14, 3.28, 7.36], [3.41, 0.65, 7.35], [0.0, 0.0, 9.62], [2.25, 1.31, 9.58], [0.02, 2.61, 9.58], [1.13, 1.96, 11.85], [-1.13, 3.27, 11.85], [3.4, 0.65, 11.85], [4.53, 7.83, 14.08], [2.25, 1.31, 14.1], [0.02, 2.6, 14.1], [1.14, 1.96, 16.33], [-1.13, 3.27, 16.38], [3.4, 0.65, 16.39], [9.02, 0.0, 18.42], [2.19, 1.29, 18.69], [0.03, 2.58, 18.65], [-1.11, 5.88, 7.44], [-3.39, 7.19, 7.36], [1.16, 4.56, 7.35], [-2.25, 3.92, 9.62], [0.0, 5.23, 9.58], [-2.24, 6.52, 9.58], [-1.12, 5.87, 11.85], [-3.38, 7.18, 11.85], [1.15, 4.56, 11.85], [6.78, 3.92, 14.1], [-0.01, 5.23, 14.09], [-2.23, 6.52, 14.08], [-1.12, 5.87, 16.34], [-3.36, 7.17, 16.32], [1.16, 4.55, 16.32], [-2.26, 3.93, 18.54], [0.04, 5.2, 18.46], [-2.26, 6.53, 18.71], [5.65, 1.96, 7.44], [3.38, 3.28, 7.36], [7.92, 0.65, 7.35], [4.52, 0.0, 9.62], [6.77, 1.31, 9.58], [4.53, 2.61, 9.58], [5.65, 1.96, 11.85], [3.38, 3.27, 11.85], [7.91, 0.65, 11.85], [0.01, 7.83, 14.1], [6.76, 1.31, 14.07], [4.53, 2.6, 14.08], [5.65, 1.95, 16.3], [3.37, 3.27, 16.33], [7.9, 0.65, 16.31], [-0.0, 7.82, 18.55], [6.77, 1.32, 18.59], [4.55, 2.6, 18.43], [3.4, 5.88, 7.44], [1.13, 7.19, 7.36], [5.67, 4.56, 7.35], [2.27, 3.92, 9.62], [4.52, 5.23, 9.58], [2.28, 6.52, 9.58], [3.4, 5.87, 11.85], [1.13, 7.18, 11.85], [5.66, 4.56, 11.85], [2.27, 3.91, 14.09], [4.52, 5.23, 14.1], [2.28, 6.52, 14.1], [3.39, 5.86, 16.33], [1.13, 7.18, 16.38], [5.66, 4.56, 16.39], [2.28, 3.91, 18.54], [4.5, 5.28, 18.68], [2.31, 6.52, 18.63], [-0.64, 5.48, 35.85], [2.41, 3.7, 34.95], [-0.63, 3.8, 34.95], [0.81, 6.33, 34.95], [2.32, 1.95, 33.61], [-0.65, 7.28, 33.61], [0.93, 4.59, 33.61], [0.83, 6.34, 32.29], [2.39, 3.71, 32.29], [-0.63, 3.77, 32.29], [0.86, 2.86, 31.05], [-0.64, 5.48, 31.03], [-0.61, 1.98, 29.77], [2.37, 2.04, 29.77], [0.83, 4.59, 29.77], [2.37, 3.79, 28.44], [0.91, 6.32, 28.44], [-0.69, 3.72, 28.43], [2.36, 2.04, 27.1], [0.83, 4.59, 27.1], [-0.61, 1.98, 27.1], [-0.64, 5.48, 25.83], [0.86, 2.86, 25.82], [2.37, 3.71, 24.59], [-0.62, 3.77, 24.6], [0.83, 6.35, 24.6], [2.33, 1.96, 23.25], [-0.66, 7.28, 23.27], [0.92, 4.6, 23.24], [0.78, 6.33, 21.96], [2.43, 3.69, 21.92], [-0.65, 3.82, 21.96], [-0.69, 5.5, 20.94], [8.38, 0.26, 35.85], [-2.1, 6.31, 34.95], [3.89, 6.41, 34.95], [0.8, 1.11, 34.95], [-2.19, 4.56, 33.61], [-0.66, 2.06, 33.61], [-3.59, 7.2, 33.61], [0.82, 1.12, 32.29], [-2.12, 6.32, 32.29], [3.89, 6.38, 32.29], [5.38, 5.47, 31.05], [8.38, 0.26, 31.03], [3.91, 4.59, 29.77], [-2.15, 4.65, 29.77], [-3.68, 7.2, 29.77], [-2.14, 6.4, 28.44], [0.9, 1.1, 28.44], [3.83, 6.33, 28.43], [-2.15, 4.65, 27.1], [-3.68, 7.2, 27.1], [3.91, 4.59, 27.1], [8.38, 0.26, 25.83], [5.37, 5.47, 25.82], [-2.13, 6.32, 24.61], [3.88, 6.36, 24.61], [0.83, 1.14, 24.61], [-2.19, 4.56, 23.27], [-0.67, 2.06, 23.27], [-3.59, 7.21, 23.3], [0.79, 1.1, 22.0], [-2.11, 6.32, 21.98], [3.89, 6.41, 22.0], [8.41, 0.24, 20.98], [3.87, 2.87, 35.85], [6.92, 1.09, 34.95], [3.88, 1.19, 34.95], [5.32, 3.72, 34.95], [2.33, 7.17, 33.61], [3.86, 4.67, 33.61], [5.44, 1.98, 33.61], [5.35, 3.73, 32.29], [6.9, 1.1, 32.29], [3.88, 1.16, 32.29], [5.37, 0.25, 31.05], [3.87, 2.87, 31.03], [-0.6, 7.2, 29.77], [2.37, 7.26, 29.77], [5.34, 1.98, 29.77], [6.88, 1.18, 28.44], [5.42, 3.71, 28.44], [3.83, 1.11, 28.43], [2.37, 7.26, 27.1], [5.34, 1.98, 27.1], [-0.6, 7.2, 27.1], [3.87, 2.87, 25.83], [5.37, 0.26, 25.82], [6.88, 1.11, 24.6], [3.89, 1.16, 24.59], [5.35, 3.74, 24.6], [2.32, 7.17, 23.27], [3.85, 4.65, 23.26], [5.43, 1.99, 23.26], [5.32, 3.71, 21.95], [6.94, 1.08, 21.97], [3.88, 1.19, 21.94], [3.91, 2.85, 20.9]], "relaxed_positions_A": [[1.14, 1.96, 7.44], [-1.14, 3.28, 7.36], [3.41, 0.65, 7.35], [0.0, 0.0, 9.62], [2.25, 1.31, 9.58], [0.02, 2.61, 9.58], [1.13, 1.96, 11.85], [-1.13, 3.27, 11.85], [3.4, 0.65, 11.85], [4.54, 7.82, 14.09], [2.26, 1.3, 14.12], [0.02, 2.6, 14.11], [1.15, 1.96, 16.34], [-1.13, 3.27, 16.39], [3.4, 0.64, 16.44], [9.0, 0.01, 18.45], [2.17, 1.29, 18.76], [0.04, 2.57, 18.62], [-1.11, 5.88, 7.44], [-3.39, 7.19, 7.36], [1.16, 4.56, 7.35], [-2.25, 3.92, 9.62], [0.0, 5.23, 9.58], [-2.24, 6.52, 9.58], [-1.12, 5.87, 11.85], [-3.38, 7.18, 11.85], [1.15, 4.56, 11.85], [6.79, 3.92, 14.1], [0.0, 5.22, 14.11], [-2.23, 6.52, 14.1], [-1.11, 5.87, 16.37], [-3.36, 7.17, 16.35], [1.17, 4.55, 16.36], [-2.23, 3.92, 18.58], [0.06, 5.2, 18.53], [-2.26, 6.53, 18.74], [5.65, 1.96, 7.44], [3.38, 3.28, 7.36], [7.92, 0.65, 7.35], [4.52, 0.0, 9.62], [6.77, 1.31, 9.58], [4.53, 2.61, 9.58], [5.65, 1.96, 11.85], [3.38, 3.27, 11.85], [7.91, 0.65, 11.85], [0.02, 7.82, 14.1], [6.77, 1.31, 14.09], [4.53, 2.6, 14.1], [5.65, 1.95, 16.31], [3.39, 3.27, 16.37], [7.91, 0.65, 16.34], [0.02, 7.81, 18.6], [6.78, 1.31, 18.57], [4.6, 2.58, 18.5], [3.4, 5.88, 7.44], [1.13, 7.19, 7.36], [5.67, 4.56, 7.35], [2.27, 3.92, 9.62], [4.52, 5.23, 9.58], [2.28, 6.52, 9.58], [3.4, 5.87, 11.85], [1.13, 7.18, 11.85], [5.66, 4.56, 11.85], [2.27, 3.91, 14.09], [4.52, 5.22, 14.11], [2.28, 6.52, 14.11], [3.4, 5.86, 16.33], [1.13, 7.19, 16.39], [5.67, 4.56, 16.42], [2.29, 3.9, 18.57], [4.49, 5.29, 18.72], [2.31, 6.5, 18.61], [-0.81, 5.57, 35.84], [2.24, 3.79, 34.95], [-0.8, 3.89, 34.94], [0.63, 6.42, 34.95], [2.14, 2.04, 33.6], [-0.83, 7.37, 33.6], [0.75, 4.68, 33.6], [0.66, 6.43, 32.29], [2.21, 3.8, 32.29], [-0.8, 3.86, 32.29], [0.69, 2.95, 31.05], [-0.81, 5.57, 31.02], [-0.79, 2.07, 29.76], [2.19, 2.13, 29.76], [0.65, 4.68, 29.76], [2.19, 3.88, 28.43], [0.73, 6.41, 28.43], [-0.86, 3.81, 28.43], [2.19, 2.13, 27.1], [0.65, 4.68, 27.09], [-0.79, 2.07, 27.1], [-0.8, 5.57, 25.77], [0.68, 2.95, 25.85], [2.2, 3.8, 24.63], [-0.8, 3.85, 24.63], [0.68, 6.44, 24.63], [2.15, 2.04, 23.27], [-0.83, 7.38, 23.29], [0.75, 4.69, 23.27], [0.62, 6.43, 22.0], [2.25, 3.78, 21.99], [-0.81, 3.91, 22.0], [-0.86, 5.6, 20.94], [8.21, 0.35, 35.84], [-2.27, 6.4, 34.95], [3.72, 6.5, 34.94], [0.62, 1.2, 34.95], [-2.37, 4.65, 33.6], [-0.84, 2.15, 33.6], [-3.76, 7.29, 33.6], [0.65, 1.21, 32.29], [-2.3, 6.41, 32.29], [3.72, 6.47, 32.29], [5.21, 5.56, 31.05], [8.21, 0.35, 31.02], [3.74, 4.68, 29.76], [-2.32, 4.74, 29.76], [-3.86, 7.29, 29.76], [-2.32, 6.49, 28.43], [0.72, 1.2, 28.43], [3.66, 6.42, 28.43], [-2.32, 4.74, 27.1], [-3.86, 7.29, 27.09], [3.73, 4.68, 27.1], [8.22, 0.36, 25.77], [5.2, 5.55, 25.86], [-2.31, 6.41, 24.65], [3.72, 6.45, 24.64], [0.68, 1.23, 24.64], [-2.37, 4.65, 23.29], [-0.84, 2.16, 23.29], [-3.75, 7.3, 23.31], [0.63, 1.2, 22.03], [-2.28, 6.4, 22.03], [3.74, 6.51, 22.03], [8.26, 0.33, 20.99], [3.7, 2.96, 35.84], [6.75, 1.18, 34.95], [3.71, 1.28, 34.94], [5.14, 3.81, 34.95], [2.15, 7.26, 33.6], [3.68, 4.76, 33.6], [5.26, 2.07, 33.6], [5.17, 3.82, 32.29], [6.72, 1.19, 32.29], [3.71, 1.25, 32.29], [5.2, 0.34, 31.05], [3.7, 2.96, 31.02], [-0.78, 7.29, 29.76], [2.2, 7.35, 29.76], [5.16, 2.07, 29.76], [6.7, 1.27, 28.43], [5.24, 3.8, 28.43], [3.65, 1.2, 28.43], [2.2, 7.35, 27.1], [5.16, 2.07, 27.09], [-0.78, 7.29, 27.1], [3.71, 2.96, 25.76], [5.18, 0.34, 25.85], [6.7, 1.19, 24.64], [3.72, 1.24, 24.63], [5.19, 3.83, 24.63], [2.15, 7.26, 23.29], [3.68, 4.76, 23.27], [5.27, 2.08, 23.28], [5.14, 3.81, 22.0], [6.76, 1.17, 22.02], [3.72, 1.28, 22.0], [3.71, 2.94, 20.91]], "largest_force_eV_per_A": 0.137}, "run_times": ["structure search with the learned potential PET-MAD and D3 (171 atoms): 306 s on 16 vCPUs (AMD EPYC).", "r²SCAN+rVV10 relaxation of a slab in our DFT code, 2 runs (72 to 171 atoms): 131 to 586 s each on 16 vCPUs (Intel Xeon).", "r²SCAN+rVV10 single point of a slab in our DFT code, 2 runs (72 to 171 atoms): 78 to 546 s each on 16 vCPUs (AMD EPYC, Intel Xeon).", "r²SCAN+rVV10 relaxation of a slab in our DFT code (99 atoms): 436 s on 16 vCPUs (Intel Xeon).", "r²SCAN+rVV10 single point of a slab in our DFT code (99 atoms): 375 s on 16 vCPUs (Intel Xeon)."]}